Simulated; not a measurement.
{"formula": "CoMnO4", "space_group": "C2/m", "property": "a calculation that gave no result", "of": {"calculation": "the peeling of one layer"}, "method": {"name": "the peeling of one layer, for the crystal as relaxed in r²SCAN+U+rVV10 (U = 2.3 eV on Co and 1.7 eV on Mn)", "program": "The DFT code for the ground state"}, "notes": ["The remaining notes are on the crystal's structure and ground state.", "In our tests on oxides, the gap in r²SCAN with a U missed measured ones by 0.5 eV on average, and was about as often too wide as too narrow.", "r²SCAN+U+rVV10 can choose the wrong magnetic order, or give one to a crystal that really has none."], "caution": "Some of these results are doubtful; see the notes after them.", "structure": {"cell": {"a": 10.033, "b": 2.844, "c": 4.892, "beta": 118.9}, "sites": [["Co", "2a", 0, 0, 0], ["Mn", "2d", 0, 0.5, 0.5], ["O", "4i", 0.1075, 0, 0.4371], ["O", "4i", 0.3929, 0, 0.0571]], "relaxed_in": "r²SCAN+U+rVV10 (U = 2.3 eV on Co and 1.7 eV on Mn)", "starting_structure": "a calculated one from the Alexandria database"}, "ground_state": {"method": "r²SCAN+U+rVV10", "program": "dft", "energy_above_hull_meV_per_atom": 147, "magnetic_order": "ferromagnetic", "kind_of_order_is_decided_in_this_method": false}, "notes_on_the_results": {"notes": ["Those differ slightly, which adds to the error of any difference between the runs, and can by itself fail a check.", "One of the crystal's layers was to be taken out into vacuum, but the free layer's band gap or moments differ so much from the crystal's that its magnetic electrons may have settled in another state, so the two energies aren't compared.", "The remaining notes are on the crystal's structure and ground state.", "Another structure of this formula, one from the Materials Project in space group Cmmm, lies 54 meV per atom below the crystal.", "The magnetic order is undecided, since the lowest states are too close to rank with confidence.", "The gap depends on the order: in r²SCAN+U+rVV10 and on the same k-points, another state, with opposed spins and no net moment, has a gap that is 0.36 eV wider."]}, "run_times": {"this_calculation": ["r²SCAN+U+rVV10 single point, 2 runs (6 atoms, spin-polarised): 16 s (280 k-points) and 20 s (40 k-points, cell with vacuum) on 4 vCPUs.", "r²SCAN+U+rVV10 single point (6 atoms, 40 k-points, spin-polarised, cell with vacuum): 33 s on 16 vCPUs (AMD EPYC).", "Together these used 11 vCPU-minutes."]}}